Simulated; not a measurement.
{"formula": "Ni9Ga2Te", "space_group": "P4/mmm", "property": "electric field gradients and quadrupole couplings", "method": {"name": "r²SCAN", "program": "our DFT code", "known_error": "In our tests on 74 crystals, none a known magnet or with a U, 83 quadrupole couplings lay typically 10% from the measured ones, but small ones can be far off, and in four salts with nearly degenerate d orbitals Fe's Mössbauer splittings were mostly 1.6 to 3 times too large."}, "notes": ["The gradients are for atoms at rest. Vzz is the tensor's principal value of largest size. A coupling is the size of eQVzz/h, for the isotope's tabulated quadrupole moment Q (Stone, IAEA, INDC(NDS)-0833, 2021). A site's number counts its element's sites in the structure's order.", "Spin–orbit coupling is left out, which can move the gradients at and beside Te. In our tests it moved some heavy elements' by next to nothing, and Bi's in Bi₂Se₃ by over half.", "The gradient at Ni1, Ni2, Ni3 and Ni4 is less sure than the known error says. In our repeats of gradients over 0.3 × 10²¹ V/m² that passed our other checks, our DFT code's and VASP's sizes differed by over a quarter at 17 of 48 sites of Ni and 12 of 44 of Ir, against 4% of all others.", "The gradients are those of the magnetic state, whose order, uneven filling of the orbitals or slight distortion can give a site a gradient or an asymmetry that the structure's symmetry forbids. Where it makes a site's atoms differ, the largest is given. An NQR line leaves out the hyperfine field of that order, which would split it."], "caution": "Some of these results are doubtful; see the notes after them.", "structure": {"cell": {"a": 3.606, "c": 10.735}, "sites": [["Ni", "1a", 0, 0, 0], ["Ni", "2e", 0, 0.5, 0.5], ["Ni", "2g", 0, 0, 0.3382], ["Ni", "4i", 0, 0.5, 0.1777], ["Ga", "2h", 0.5, 0.5, 0.3413], ["Te", "1c", 0.5, 0.5, 0]], "relaxed_in": "r²SCAN", "starting_structure": "a calculated one from the Alexandria database"}, "values": {"sites": {"Ni1": {"Vzz_1e21_V_per_m2": -5.71, "asymmetry": 0.0, "isotope": "61Ni", "quadrupole_coupling_size_MHz": 22.4, "highest_NQR_line_MHz": 11.2}, "Ni2": {"Vzz_1e21_V_per_m2": -1.94, "asymmetry": 0.75, "isotope": "61Ni", "quadrupole_coupling_size_MHz": 7.61, "highest_NQR_line_MHz": 4.14}, "Ni3": {"Vzz_1e21_V_per_m2": -2.39, "asymmetry": 0.0, "isotope": "61Ni", "quadrupole_coupling_size_MHz": 9.35, "highest_NQR_line_MHz": 4.67}, "Ni4": {"Vzz_1e21_V_per_m2": -4.16, "asymmetry": 0.33, "isotope": "61Ni", "quadrupole_coupling_size_MHz": 16.3, "highest_NQR_line_MHz": 8.3}, "Ga": {"Vzz_1e21_V_per_m2": -0.26, "asymmetry": 0.0, "Vzz_axis": "along c", "isotope": "69Ga", "quadrupole_coupling_size_MHz": 1.06, "highest_NQR_line_MHz": 0.531}, "Te": {"Vzz_1e21_V_per_m2": 10.3, "asymmetry": 0.0}}}, "ground_state": {"method": "r²SCAN", "program": "our DFT code", "energy_above_hull_meV_per_atom": 73, "magnetic_order": "ferromagnetic", "kind_of_order_is_decided_in_this_method": false}, "notes_on_the_results": {"notes": ["At Ga, a coarser mesh of k-points changes the gradient by 9%.", "By Löwdin's projections, Ga's p orbital along the axis of Vzz holds 0.88 electrons, and the two across it 0.87 each on average. These counts move charge from anions to cations, so they compare only between sites with like neighbours, and to about 0.03 electron. In our tests an imbalance of under 0.2 electron followed the gradient poorly.", "At Ni1, Ni2, Ni3, Ni4 and Te, a coarser mesh of k-points may change the gradient by up to a quarter, or by 0.04 × 10²¹ V/m² where it is small.", "The remaining notes are on the crystal's structure and ground state.", "The magnetic order is undecided, since the lowest states are too close to rank with confidence. DFT often gives a metal weak moments that the real one lacks, so this one's may not be real."]}, "run_times": {"this_property": ["Our DFT code, r²SCAN single point with electric field gradients, 2 runs (12 atoms, spin-polarised): 36 s (588 k-points) and 57 s (1,296 k-points) on 16 vCPUs (AMD EPYC).", "Our DFT code, r²SCAN single point (12 atoms, 784 k-points, spin-polarised): 52 s on 16 vCPUs (AMD EPYC).", "Together these used 39 vCPU-minutes."]}}